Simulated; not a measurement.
{"formula": "CaGeF6", "space_group": "P312", "property": "relaxed structure and formation energy", "method": {"name": "r²SCAN", "program": "dft", "known_error": "On oxides and halides in our tests, it missed measured formation enthalpies by 0.07 eV per atom and volumes by 1% on average. Its competing phases and elements may have used any of our builds. Put on one zero, their energies agreed within 0.13 meV per atom in nine of ten, but about one magnetic run in fifty ended in another state."}, "notes": ["A learned potential took the relaxation's first steps, and DFT finished it. No distortion of lower symmetry was looked for, except any that an order of spins or orbitals brings, so the crystal may be unstable against one.", "The hull is built from a list of measured and predicted phases of these elements, in the same method. Most of those were relaxed by a learned potential and then loosely by DFT, which in a few left the potential's cell as it was.", "The formation energy is relative to fcc Ca, diamond Ge and F₂ molecules.", "The gap of a halide in r²SCAN is typically 25 to 35% too narrow, by our tests."], "values": {"formation_energy_eV_per_atom": -3.293, "energy_above_hull_meV_per_atom": 7, "cohesive_energy_eV_per_atom": 4.7, "band_gap_eV": 7.41, "gap_is_direct": false, "least_direct_gap_eV": 7.45, "density_g_per_cm3": 3.47, "volume_Å3_per_atom": 13.55, "magnetic_order": "none", "dimensions_of_bonding": 3, "is_polar": false, "nearest_neighbours_Å": {"Ge–F": 1.8, "Ca–F": 2.27}, "neighbours": {"Ca": "6 F at 2.27 Å [CaF₆ octahedron, angles 86 to 101°]", "Ge": "6 F at 1.80 Å [GeF₆ octahedron]", "F": "1 Ge at 1.80 Å and 1 Ca at 2.27 Å"}, "shortest_distances_of_other_pairs_Å": {"Ca–Ge": 3.81}, "lowest_mixture_of_other_formulas": [{"formula": "CaGe2F10", "space_group": "Pban", "share_of_atoms": 0.812, "formation_energy_eV_per_atom": -3.036, "structure_is_by_analogy": true}, {"formula": "CaF2", "space_group": "Fm-3m", "share_of_atoms": 0.188, "formation_energy_eV_per_atom": -4.245, "structure_is_from": "the Materials Project"}], "energy_above_that_mixture_meV_per_atom": -31}, "structure": {"cell": {"a": 5.081, "c": 4.849}, "sites": [["Ca", "1a", 0, 0, 0], ["Ge", "1d", "1/3", "2/3", 0.5], ["F", "6l", 0.0474, 0.3768, 0.2833]], "relaxed_in": "r²SCAN", "before_relaxation": {"source": "a calculated one from the Alexandria database", "space_group": "P312", "cell": {"a": 5.182, "c": 4.898}, "sites": [["Ca", "1a", 0, 0, 0], ["Ge", "1d", "1/3", "2/3", 0.5], ["F", "6l", 0.0496, 0.3765, 0.2818]]}}, "notes_on_the_results": {"notes": ["Through its 6 F, Ca shares corners with 6 Ge. Through its 6 F, Ge shares corners with 6 Ca.", "The crystal lies 7 meV per atom above another structure of this formula, one built by analogy with a form of CaSnF₆, in space group R-3. That structure has a formation energy of −3.301 eV per atom and 14.3 Å³ per atom, and is listed with 8 atoms in its primitive cell. On its own mesh of k-points, that structure's gap is 7.5 eV in r²SCAN.", "No moments survive from a start with parallel spins.", "The band gap is indirect, from M to Γ. The least direct gap lies at Γ."]}, "run_times": {"relaxation_and_ground_state": ["The learned potential PET-MAD, first guess at the structure, which DFT may not use (8 atoms): 16 s on 4 vCPUs (Intel Xeon).", "r²SCAN single point, 2 runs (8 atoms): 7 s (96 k-points, spin-polarised) and 12 s (8×8×8 k-mesh) on 4 vCPUs (AMD EPYC).", "r²SCAN relaxation (8 atoms, 96 k-points, 5 steps): 10 s on 4 vCPUs (AMD EPYC).", "r²SCAN single point with band energies, 2 runs (8 atoms, 96 k-points): 7 s (bands at 21 k-points) and 16 s (bands at 81 k-points) on 4 vCPUs (Intel Xeon).", "Together these used 4.5 vCPU-minutes."]}}